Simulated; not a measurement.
{"formula": "CuFeF6", "space_group": "Fm-3m", "property": "orbital make-up of the electronic states", "method": {"name": "r²SCAN+U (U = 3 eV on Cu and 2.5 eV on Fe), with Löwdin's projections of the states", "program": "our DFT code", "known_error": "In our tests on eleven compounds of Cr to Ni, VASP's U, which acts on other orbitals than our DFT code's, gave the d states 1 to 9 points more of the valence edge, in one made the lowest empty state another band's, and moved the d states' centre up by up to 0.4 eV and the anion's p down by up to 0.6 in the five where those were compared, while another choice of orbitals often changes a share by 10 to 60% of itself."}, "notes": ["Our DFT code projects the states on free atoms' orbitals, made orthogonal by Löwdin's method, and our own script averages over energy, so counts and shares are approximate.", "A shell's centre is the mean energy of the middle 80% of its filled states, over all its element's atoms, and its marks are the means around their 10% and 90% points. Its count includes its share of the bonds, so a formally empty shell has one too.", "What a shell has below the lowest energy that is counted, as in the 2s bands of N, O and F, is left out, so its count can be short.", "Energies are from the valence-band top, and states are counted down to −12 eV. A shell may have gaps between its marks, so its centre is a mean and needn't be a level. Weight in a distant band can pull a mark far out, and the centre too.", "The U lowers the filled states of the shell that it acts on and raises the empty ones, so these figures depend on its size.", "The shares of the highest filled and the lowest empty state are means over any states that are degenerate with them. Those within 0.3 eV can differ, since a flatter band nearby can outweigh that state.", "The rest of the states lies in shells that aren't named, such as most elements' outer s, or in no orbital, as between the atoms. Most metals' empty p shells aren't projected on, so their neighbours' counts and shares take in part of that weight.", "The remaining notes are on the crystal's structure and ground state.", "In our tests on five chlorides and bromides, the gap in r²SCAN with a U was up to 1.5 eV too narrow. We have tested no fluoride, whose gap may be several eV too narrow.", "r²SCAN+U can choose the wrong magnetic order, or give one to a crystal that really has none.", "Where Cu is beyond divalent, the gap and the moments can be false: r²SCAN with a U gave both to LaCuO₃, whose films are paramagnetic metals (Wang et al., arXiv:2504.07369, 2025)."], "caution": "The crystal's structure or ground state is in some doubt; see the notes after the results.", "structure": {"cell": {"a": 7.571}, "sites": [["Cu", "4a", 0, 0, 0], ["Fe", "4b", 0.5, 0.5, 0.5], ["F", "24e", 0.2486, 0, 0]], "relaxed_in": "r²SCAN+U (U = 3 eV on Cu and 2.5 eV on Fe)", "starting_structure": "a calculated one from the Alexandria database"}, "values": {"filled_shells": {"Cu 3d": {"electrons_per_atom": 8.6, "centre_eV": -4.61, "lower_mark_eV": -6.7, "upper_mark_eV": -1.4}, "Fe 3d": {"electrons_per_atom": 5.5, "centre_eV": -4.88, "lower_mark_eV": -6.5, "upper_mark_eV": -1.2}, "F 2p": {"electrons_per_atom": 5.7, "centre_eV": -1.94, "lower_mark_eV": -5.0, "upper_mark_eV": -0.7}}, "shares_within_0.3_eV_of_the_valence_band_top_percent": {"F 2p": 72, "Fe 3d": 22, "Cu 3d": 3, "the rest": 2}, "shares_within_0.3_eV_of_the_conduction_band_bottom_percent": {"Cu 3d": 67, "F 2p": 26, "Fe 3d": 1, "the rest": 6}, "shares_of_the_highest_filled_state_percent": {"F 2p": 74, "Fe 3d": 24, "the rest": 2}, "shares_of_the_lowest_empty_state_percent": {"Cu 3d": 70, "F 2p": 20, "Fe 3d": 1, "the rest": 9}, "other_spins_edge_below_the_valence_band_top_eV": 0.36, "other_spins_edge_above_the_conduction_band_bottom_eV": 2.39, "top_and_bottom_have_opposite_spins": false}, "ground_state": {"method": "r²SCAN+U", "program": "our DFT code", "energy_above_hull_meV_per_atom": 21, "magnetic_order": "ferrimagnetic"}, "notes_on_the_results": {"notes": ["The remaining notes are on the crystal's structure and ground state.", "The crystal lies 21 meV per atom above another structure of this formula, one from our own calculations in space group R-3."]}, "run_times": {"this_property": ["Our DFT code, r²SCAN+U single point with density of states (8 atoms, 6×6×6 k-mesh, 13×13×13 k-mesh for the density of states, spin-polarised): 11 s on 16 vCPUs (AMD EPYC)."]}}